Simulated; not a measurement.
{"formula": "Li2TlSbCl6", "space_group": "R-3", "property": "band gap", "method": {"name": "HSE06, without phonons or spin–orbit coupling, but for the values that name the coupling", "program": "dft", "known_error": "In our tests on ten halides of Tl or Pb, HSE06 without spin–orbit coupling missed the measured gap by 0.3 eV on average, either way."}, "notes": ["The change that spin–orbit coupling makes to the gap is from HSE06 made self-consistent with it.", "In our tests on five halides of Tl or Pb, HSE06's gap with the coupling was 0.4 to 1.0 eV narrower than the measured one."], "structure": {"cell": {"a": 6.507, "c": 22.687}, "sites": [["Li", "6c", 0, 0, 0.1705], ["Tl", "3a", 0, 0, 0], ["Sb", "3b", 0, 0, 0.5], ["Cl", "18f", -0.0021, 0.3413, 0.5637]], "relaxed_in": "r²SCAN+rVV10", "starting_structure": "a calculated one from the Alexandria database"}, "values": {"band_gap_eV": 3.55, "gap_type": "direct", "valence_top_at": "Γ", "conduction_bottom_at": "Γ", "least_direct_gap_eV": 3.55, "band_gap_with_spin_orbit_eV": 3.23, "least_direct_gap_with_spin_orbit_eV": 3.23}, "ground_state": {"method": "r²SCAN+rVV10", "program": "dft", "energy_above_hull_meV_per_atom": 50, "band_gap_eV": 3.08, "band_gap_with_spin_orbit_eV": 2.75, "magnetic_order": "none"}, "run_times": {"this_property": ["HSE06 single point with band energies (10 atoms, 25 k-points, bands at 4 k-points): 17 s on 16 vCPUs (Intel Xeon).", "HSE06 single point (10 atoms, 16 k-points): 7 s on 16 vCPUs (Intel Xeon).", "HSE06+SOC single point (10 atoms, 16 k-points): 33 s on 16 vCPUs (Intel Xeon).", "Together these used 15 vCPU-minutes."]}}